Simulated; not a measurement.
{"formula": "Sc4IrCu2Ga", "space_group": "R-3m", "property": "Mössbauer parameters", "of": {"nucleus": "193Ir"}, "method": {"name": "r²SCAN", "program": "dft", "known_error": "These runs use's own PAW data, which differ from the ground state's."}, "notes": ["Spin–orbit coupling is left out, which can move the gradients at and beside Ir. In our tests it moved some heavy elements' by next to nothing, and Bi's in Bi₂Se₃ by over half."], "values": {"sites": {"Ir": {"isomer_shift_mm_per_s": 2.26, "quadrupole_splitting_mm_per_s": -0.14}}}, "structure": {"cell": {"a": 4.603, "c": 22.639}, "sites": [["Sc", "6c", 0, 0, 0.121], ["Sc", "6c", 0, 0, 0.3717], ["Ir", "3a", 0, 0, 0], ["Cu", "6c", 0, 0, 0.2468], ["Ga", "3b", 0, 0, 0.5]], "relaxed_in": "r²SCAN", "starting_structure": "a calculated one from the Alexandria database"}, "ground_state": {"method": "r²SCAN", "program": "dft", "energy_above_hull_meV_per_atom": 0, "magnetic_order": "none"}, "notes_on_the_results": {"notes": ["The parameters are for atoms at rest. Velocities are for the γ ray of 73 keV. The splitting has the sign of eQVzz, for the ground level's tabulated quadrupole moment Q of +751 mb (Stone, IAEA, INDC(NDS)-0833, 2021).", "At Ir, a coarser mesh of k-points changes the quadrupole splitting by 0.05 mm/s.", "So its gradient, in 10²¹ V/m², isn't given as a value: Vzz = −0.92 along c (towards a neighbouring Sc) and η = 0.", "By Löwdin's projections in the DFT code, Ir's d orbitals hold 8.16 electrons, and dxy + dx²−y² − (dxz + dyz)/2 − dz² is +0.04, with z along the axis of Vzz. These counts move charge from anions to cations, so they compare only between sites with like neighbours, and to about 0.03 electron. A positive imbalance makes Vzz more positive, but uneven p orbitals, which aren't counted, often outweigh it.", "The isomer shift is against Ir metal, from the density at the nucleus by a straight line that is fitted to the measured shifts of 7 sites. So few sites make the known error itself unsure, and five of them are complex ions, which we calculated in salts of our own choice."]}, "run_times": {"this_property": ["r²SCAN single point with electric field gradients (8 atoms, 2,916 k-points): 50 s on 4 vCPUs (Intel Xeon).", "r²SCAN single point with electric field gradients on a coarser k-mesh as a check (8 atoms, 1,372 k-points): 49 s on 4 vCPUs (Intel Xeon).", "r²SCAN single point (8 atoms, 864 k-points): 24 s on 4 vCPUs (AMD EPYC).", "Together these used 8.2 vCPU-minutes."]}}